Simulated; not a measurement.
{"formula": "Ga2Te2S", "space_group": "Imm2", "property": "electric field gradients and quadrupole couplings", "method": {"name": "r²SCAN+rVV10", "program": "dft", "known_error": "In our tests on 74 crystals, 83 quadrupole couplings of various elements lay typically 10% from the measured ones, and within 25% four times in five, though small ones can be far off."}, "notes": ["The gradients are for atoms at rest. Vzz is the tensor's principal value of largest size. A coupling is the size of eQVzz/h, for the isotope's tabulated quadrupole moment Q (Stone, IAEA, INDC(NDS)-0833, 2021).", "Spin–orbit coupling is left out, which can move the gradients at and beside Te. In our tests it moved some heavy elements' by next to nothing, and Bi's in Bi₂Se₃ by over half.", "The remaining notes are on the crystal's structure and ground state.", "The gap in r²SCAN+rVV10 is typically 20 to 30% too narrow, by our tests.", "With spin–orbit coupling a gap in r²SCAN+rVV10 is usually too narrow, so it needn't be nearer the real one than the gap without."], "structure": {"cell": {"a": 4.109, "b": 11.98, "c": 5.752}, "sites": [["Ga", "4d", 0, 0.1501, 0], ["Te", "4d", 0, 0.3463, 0.2066], ["S", "2a", 0, 0, 0.2287]], "relaxed_in": "r²SCAN+rVV10", "starting_structure": "a calculated one, made by putting other elements into a structure from the Materials Project or the Crystallography Open Database and relaxing it with the learned potential PET-OMat"}, "values": {"sites": {"Ga": {"Vzz_1e21_V_per_m2": -5.76, "asymmetry": 0.01, "Vzz_axis": "towards a neighbouring S", "isotope": "69Ga", "quadrupole_coupling_size_MHz": 23.8, "highest_NQR_line_MHz": 11.9}, "Te": {"Vzz_1e21_V_per_m2": -26.9, "asymmetry": 0.21}, "S": {"Vzz_1e21_V_per_m2": -14.3, "asymmetry": 0.63, "isotope": "33S", "quadrupole_coupling_size_MHz": 24.0, "highest_NQR_line_MHz": 12.8}}}, "ground_state": {"method": "r²SCAN+rVV10", "program": "dft", "energy_above_hull_meV_per_atom": 35, "magnetic_order": "none"}, "notes_on_the_results": {"notes": ["Among the atoms of Ga, Vzz lies along 2 different directions.", "By Löwdin's projections, Ga's p orbital along the axis of Vzz holds 0.61 electrons, and the two across it 0.62 each on average. These counts move charge from anions to cations, so they compare only between sites with like neighbours, and to about 0.03 electron. In our tests an imbalance of under 0.2 electron followed the gradient poorly."]}, "run_times": {"this_property": ["r²SCAN+rVV10 single point with electric field gradients (5 atoms, 320 k-points): 18 s on 4 vCPUs (AMD EPYC).", "r²SCAN+rVV10 single point (5 atoms, 320 k-points): 20 s on 4 vCPUs (AMD EPYC).", "Together these used 2.5 vCPU-minutes."]}}